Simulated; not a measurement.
{"material": "amorphous Y₂₉Hf₂₈Al₂₅La₁₈ oxide", "family": "amorphous high-κ oxides", "design": {"base": "Hf", "second": "La", "second_percent": 18, "third": "Al", "third_percent": 25, "fourth": "Y", "fourth_percent": 29, "nitrogen": 0}, "nominal_atomic_percent": {"Al": 9.47, "Hf": 10.61, "La": 6.82, "O": 62.12, "Y": 10.98}, "method": "One cell of this glass, which learned potentials quenched from the melt and DFT then relaxed. One cell's values scatter about the glass's. Springs kept the hot anions from pairing. So fast a quench leaves more disorder than a real glass has, and the composition may really crystallise or unmix. VASP then calculated the cells in r²SCAN+rVV10 at one k-point, without spin. A cell counts as relaxed if no force is over 0.15 eV/Å. A learned potential proposes how the ions follow a strain or a field, and directions in which it slides are pinned. That can leave one cell's modulus a fifth too high. The moduli are Voigt's averages, an upper bound. Neighbours are counted within 1.32 times the cation's usual distance to its three nearest anions, and their means are over the cations. The mean bond length averages each kind of bond's median. The formation energy is from the elements' crystals and molecules, whose runs had their own cutoff and k-meshes, with no correction. The electrons' responses are plain r²SCAN's. The spectrum is of independent electrons on a finer mesh, with the empty bands raised by HSE06's shift. Tauc's line is fitted where α is 30,000 to 200,000 per cm, and no gap is given where it ends well below the cells' lowest transitions. The index is at 633 nm, from ε∞ in a finite field, with that spectrum's dispersion.", "check_against_measurements": {"summary": "Against measurements on dense films and bulk glasses of oxides and oxynitrides, this method's mean error, and its root-mean-square error in a change, were: density 1% low and 5% (45 cases); Young's modulus 18% low and 21% (29 cases); index 1% high and 3% (34 cases); dielectric constant κ 3% low and 37% (76 cases); Tauc gap 13% low and 23% (31 cases, and 1 with no value). Over amorphous materials of all sorts, they were 1% high and 2% for 50 bond lengths, and 1% high and 13% for 53 coordination numbers. No formation energy or thermal conductivity was compared.", "properties": {"density": {"bar": "met", "least_change_taken_as_resolved": "12%"}, "Young's modulus": {"bar": "missed, with an error in a change of 21% (23% among films), against a bar of 11% and 64% for predicting no change", "least_change_taken_as_resolved": "26%"}, "refractive index": {"bar": "missed, with an error in a change of 4.1% among films, against a bar of 3.5% and 19% for predicting no change", "least_change_taken_as_resolved": "7%"}, "dielectric constant κ": {"bar": "missed, with an error in a change of 37% (45% among films), against a bar of 15% and 90% for predicting no change", "least_change_taken_as_resolved": "57%"}, "Tauc gap": {"bar": "missed, with an error in a change of 23%, against a bar of 9% and 39% for predicting no change", "least_change_taken_as_resolved": "26%"}, "mean bond length": {"bar": "missed, with an error in a change of 2.7% among films, against a bar of 2% and 22% for predicting no change", "least_change_taken_as_resolved": "4%"}, "mean coordination number": {"bar": "missed, with an error in a change of 13% (15% among films), against a bar of 10% and 69% for predicting no change", "least_change_taken_as_resolved": "17%"}}}, "atoms_in_the_cell": {"Al": 10, "Hf": 10, "La": 7, "O": 62, "Y": 11}, "density_g_per_cm3": 6.151, "youngs_modulus_gpa": 108.272, "mean_coordination": 5.842, "mean_bond_length_angstrom": 2.195, "formation_energy_ev_per_atom": -3.635, "static_dielectric_constant": 18.103, "refractive_index": 1.96, "tauc_gap_ev": 5.496, "bulk_modulus_gpa": 98.169, "shear_modulus_gpa": 41.131, "electronic_dielectric_constant": 3.743, "hse06_gap_between_levels_at_gamma_ev": 5.208, "failures": [], "structure_from_the_learned_potential": {"cubic_cell_side_angstrom": 11.049, "positions_angstrom": {"Al": [[10.982, 4.249, 10.464], [5.874, 5.698, 9.049], [3.723, 6.066, 6.712], [2.943, 9.897, 7.906], [10.475, 7.83, 1.377], [3.041, 4.551, 8.977], [0.253, 5.089, 2.18], [8.324, 4.296, 10.201], [8.064, 11.022, 7.21], [2.916, 4.303, 3.862]], "Hf": [[3.641, 1.362, 1.665], [9.916, 1.403, 9.672], [0.903, 2.079, 3.31], [6.062, 3.526, 3.824], [5.354, 7.242, 4.046], [1.148, 7.13, 9.11], [4.83, 9.02, 1.083], [2.061, 1.818, 9.49], [8.789, 2.818, 1.829], [5.555, 3.071, 10.258]], "La": [[2.35, 9.795, 4.097], [8.439, 8.514, 9.788], [9.221, 5.883, 7.781], [7.424, 6.217, 1.335], [3.487, 1.703, 6.238], [8.93, 5.135, 4.547], [3.246, 5.833, 1.014]], "O": [[8.236, 10.368, 3.425], [3.305, 0.536, 8.439], [5.71, 2.009, 8.572], [5.091, 6.834, 5.998], [8.285, 7.343, 6.25], [10.225, 10.493, 10.341], [10.861, 5.2, 6.037], [1.966, 3.023, 4.822], [8.797, 8.357, 1.043], [2.16, 3.363, 7.993], [9.577, 3.51, 9.239], [7.235, 9.942, 8.257], [2.087, 10.138, 6.415], [0.332, 7.69, 10.918], [8.794, 1.396, 0.366], [8.535, 1.251, 8.26], [7.606, 2.033, 3.408], [7.661, 4.39, 2.699], [6.195, 9.507, 10.827], [0.197, 5.373, 9.074], [2.491, 0.599, 11.048], [10.278, 6.506, 2.511], [5.083, 1.376, 0.104], [4.611, 4.901, 3.295], [4.074, 0.048, 4.943], [8.488, 6.103, 10.177], [1.049, 4.969, 0.645], [7.027, 4.333, 8.803], [3.093, 8.43, 0.474], [6.158, 8.968, 4.705], [4.455, 5.133, 8.048], [5.333, 5.262, 10.683], [7.228, 3.456, 0.285], [2.614, 3.072, 2.359], [7.014, 4.483, 5.405], [5.366, 7.311, 1.883], [3.451, 3.335, 10.216], [5.059, 2.015, 2.889], [0.476, 2.522, 10.558], [10.386, 7.869, 8.244], [0.108, 9.365, 1.948], [7.458, 6.922, 3.569], [9.21, 2.936, 5.978], [2.699, 6.037, 9.821], [5.352, 2.614, 5.495], [4.559, 9.334, 8.043], [0.276, 1.232, 5.063], [10.127, 1.293, 2.616], [0.088, 8.439, 5.103], [3.434, 7.812, 3.837], [1.664, 9.219, 8.927], [6.647, 7.17, 8.66], [4.497, 10.532, 2.273], [7.146, 0.731, 5.95], [0.455, 1.216, 8.263], [1.985, 0.549, 2.639], [1.7, 5.476, 3.179], [3.018, 5.172, 5.438], [9.265, 10.267, 6.199], [10.52, 3.716, 3.005], [9.585, 4.304, 0.599], [2.245, 6.956, 7.224]], "Y": [[9.154, 1.026, 4.686], [6.007, 0.188, 4.009], [9.308, 10.599, 1.51], [7.099, 2.838, 6.946], [0.102, 9.578, 7.016], [1.273, 6.551, 5.16], [1.317, 9.772, 0.074], [5.445, 10.968, 9.306], [0.281, 2.999, 6.565], [8.754, 8.544, 4.518], [6.228, 8.407, 6.937]]}}, "structure_relaxed_by_dft": {"cubic_cell_side_angstrom": 11.049, "positions_angstrom": {"Al": [[10.99, 4.242, 10.46], [5.876, 5.697, 9.059], [3.735, 6.047, 6.712], [2.95, 9.887, 7.913], [10.47, 7.829, 1.388], [3.035, 4.552, 8.987], [0.251, 5.085, 2.177], [8.326, 4.29, 10.206], [8.063, 11.027, 7.207], [2.909, 4.293, 3.862]], "Hf": [[3.637, 1.355, 1.663], [9.925, 1.401, 9.657], [0.895, 2.075, 3.298], [6.063, 3.537, 3.812], [5.348, 7.251, 4.054], [1.161, 7.137, 9.122], [4.831, 9.037, 1.087], [2.07, 1.812, 9.482], [8.779, 2.823, 1.819], [5.56, 3.064, 10.251]], "La": [[2.298, 9.802, 4.1], [8.44, 8.504, 9.786], [9.24, 5.866, 7.774], [7.414, 6.226, 1.338], [3.5, 1.707, 6.251], [8.932, 5.138, 4.54], [3.242, 5.855, 1.034]], "O": [[8.224, 10.379, 3.415], [3.309, 0.529, 8.432], [5.709, 2.002, 8.56], [5.102, 6.819, 5.999], [8.305, 7.328, 6.24], [10.23, 10.494, 10.334], [10.868, 5.205, 6.024], [1.961, 3.013, 4.823], [8.791, 8.347, 1.049], [2.151, 3.363, 7.999], [9.582, 3.509, 9.24], [7.244, 9.942, 8.255], [2.084, 10.112, 6.425], [0.347, 7.686, 10.942], [8.794, 1.402, 0.347], [8.546, 1.262, 8.241], [7.604, 2.051, 3.401], [7.651, 4.401, 2.687], [6.215, 9.51, 10.839], [0.218, 5.361, 9.07], [2.516, 0.59, 11.033], [10.268, 6.498, 2.518], [5.097, 1.372, 0.106], [4.602, 4.91, 3.285], [4.047, 0.064, 4.927], [8.483, 6.097, 10.184], [1.051, 4.959, 0.643], [7.033, 4.331, 8.81], [3.092, 8.449, 0.485], [6.152, 8.976, 4.71], [4.455, 5.129, 8.063], [5.336, 5.252, 10.695], [7.235, 3.45, 0.29], [2.605, 3.07, 2.367], [7.009, 4.487, 5.401], [5.347, 7.328, 1.894], [3.455, 3.319, 10.206], [5.061, 2.039, 2.869], [0.482, 2.51, 10.552], [10.394, 7.867, 8.256], [0.084, 9.368, 1.969], [7.443, 6.932, 3.579], [9.212, 2.95, 5.971], [2.707, 6.04, 9.837], [5.357, 2.601, 5.474], [4.572, 9.329, 8.04], [0.274, 1.221, 5.05], [10.121, 1.298, 2.594], [0.095, 8.449, 5.104], [3.41, 7.815, 3.864], [1.68, 9.212, 8.949], [6.647, 7.17, 8.661], [4.486, 10.543, 2.28], [7.141, 0.735, 5.949], [0.461, 1.188, 8.26], [1.96, 0.537, 2.601], [1.696, 5.472, 3.179], [3.028, 5.162, 5.434], [9.254, 10.266, 6.184], [10.524, 3.713, 3.006], [9.594, 4.299, 0.602], [2.255, 6.932, 7.239]], "Y": [[9.146, 1.034, 4.681], [5.992, 0.204, 4.018], [9.282, 10.606, 1.498], [7.098, 2.844, 6.938], [0.093, 9.599, 7.032], [1.293, 6.568, 5.161], [1.308, 9.782, 0.1], [5.456, 10.962, 9.303], [0.281, 3.011, 6.558], [8.763, 8.559, 4.515], [6.242, 8.399, 6.935]]}}, "run_times": ["melt and quench on the learned potential PET-MAD-S 1.6 (with VASP's single points, to correct its pressure), 6 runs (98 to 103 atoms): 4,267 to 8,634 s each on 4 vCPUs (AMD EPYC, Intel Xeon).", "r²SCAN+rVV10 relaxation in VASP, 6 runs (98 to 103 atoms): 429 to 905 s each on 16 vCPUs (AMD EPYC, Intel Xeon).", "r²SCAN response to a field in VASP, 4 runs (100 to 103 atoms): 1,970 to 4,551 s each on 16 vCPUs (AMD EPYC).", "r²SCAN+rVV10 force constants in VASP, 4 runs (100 to 103 atoms): 602 to 864 s each on 16 vCPUs (AMD EPYC, Intel Xeon).", "r²SCAN+rVV10 elastic constants in VASP, 6 runs (98 to 103 atoms): 1,071 to 2,420 s each on 16 vCPUs (AMD EPYC).", "HSE06 levels in VASP, 4 runs (100 to 103 atoms): 289 to 474 s each on 16 vCPUs (AMD EPYC, Intel Xeon).", "r²SCAN optical spectrum in VASP, 4 runs (100 to 103 atoms): 626 to 836 s each on 16 vCPUs (AMD EPYC, Intel Xeon).", "r²SCAN response to a field in VASP (again, by damped steps, as the Born charges had missed their sum rule) (100 atoms): 3,722 s on 16 vCPUs (AMD EPYC)."]}